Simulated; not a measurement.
{"formula": "NaTlSrCl6", "space_group": "P-31c", "property": "electric field gradients and quadrupole couplings", "method": {"name": "r²SCAN+rVV10", "program": "dft", "known_error": "In our tests on 74 crystals, 83 quadrupole couplings of various elements lay typically 10% from the measured ones, and within 25% four times in five, though small ones can be far off."}, "notes": ["The gradients are for atoms at rest. Vzz is the tensor's principal value of largest size. A coupling is the size of eQVzz/h, for the isotope's tabulated quadrupole moment Q (Stone, IAEA, INDC(NDS)-0833, 2021).", "Spin–orbit coupling is left out, which can move the gradients at and beside Tl. In our tests it moved some heavy elements' by next to nothing, and Bi's in Bi₂Se₃ by over half.", "We haven't compared a gradient at Tl with measurement, so the known error doesn't cover it.", "The remaining notes are on the crystal's structure and ground state.", "The gap of a halide in r²SCAN+rVV10 is typically 25 to 35% too narrow, by our tests."], "structure": {"cell": {"a": 7.011, "c": 11.819}, "sites": [["Na", "2b", 0, 0, 0], ["Tl", "2c", "1/3", "2/3", 0.25], ["Sr", "2d", "2/3", "1/3", 0.25], ["Cl", "12i", 0.031, 0.3591, 0.1237]], "relaxed_in": "r²SCAN+rVV10", "starting_structure": "a calculated one from the Alexandria database"}, "values": {"sites": {"Na": {"Vzz_1e21_V_per_m2": 0.128, "asymmetry": 0.0, "isotope": "23Na", "quadrupole_coupling_size_MHz": 0.322, "highest_NQR_line_MHz": 0.161}, "Tl": {"Vzz_1e21_V_per_m2": 0.95, "asymmetry": 0.0}, "Sr": {"Vzz_1e21_V_per_m2": 2.79, "asymmetry": 0.0, "isotope": "87Sr", "quadrupole_coupling_size_MHz": 20.6, "highest_NQR_line_MHz": 3.43}, "Cl": {"Vzz_1e21_V_per_m2": 13.0, "asymmetry": 0.43, "Vzz_axis": "towards a neighbouring Tl", "isotope": "35Cl", "quadrupole_coupling_size_MHz": 25.7, "highest_NQR_line_MHz": 13.2}}}, "ground_state": {"method": "r²SCAN+rVV10", "program": "dft", "energy_above_hull_meV_per_atom": 39, "magnetic_order": "none"}, "notes_on_the_results": {"notes": ["By Löwdin's projections, Cl's p orbital along the axis of Vzz holds 1.68 electrons, and the two across it 1.90 each on average. These counts move charge from anions to cations, so they compare only between sites with like neighbours, and to about 0.03 electron. In our tests such counts followed large changes of a gradient, but not always those of about 10%."]}, "run_times": {"this_property": ["r²SCAN+rVV10 single point with electric field gradients (18 atoms, 81 k-points): 29 s on 4 vCPUs (Intel Xeon).", "r²SCAN+rVV10 single point (18 atoms, 81 k-points): 32 s on 4 vCPUs (Intel Xeon).", "Together these used 4.1 vCPU-minutes."]}}